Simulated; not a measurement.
{"formula": "La5Co2Cu5", "space_group": "C2/m", "property": "orbital make-up of the electronic states", "method": {"name": "r²SCAN, with Löwdin's projections of the states", "program": "our DFT code", "known_error": "In our tests on 61 crystals, our DFT code and VASP agreed within 0.05 eV on a centre and 1 point on a share nine times in ten, but another choice of orbitals often changes a share by 10 to 60% of itself, and typically moves a centre by 0.1 eV, or by 0.3 for an early metal's d and 0.7 for a metal's p."}, "notes": ["Our DFT code projects the states on free atoms' orbitals, made orthogonal by Löwdin's method, and our own script averages over energy, so counts and shares are approximate.", "A shell's centre is the mean energy of the middle 80% of its filled states, over all its element's atoms, and its marks are the means around their 10% and 90% points. Its count includes its share of the bonds, so a formally empty shell has one too.", "Energies are from the Fermi level, and states are counted down to −12 eV, or −17 for La 5d. A shell may have gaps between its marks, so its centre is a mean and needn't be a level. Weight in a distant band can pull a mark far out, and the centre too.", "Densities of states are of both spins, and are converged to about 5%, except beside narrow peaks and in dips. Those at the Fermi level are averaged over about 0.1 eV, so beside a steep edge they take in its tail.", "The rest of the states lies in shells that aren't named, such as most elements' outer s, or in no orbital, as between the atoms. Most metals' empty p shells aren't projected on, so their neighbours' counts and shares take in part of that weight.", "The d shell of La is wide enough to take in part of the neighbours' states, so its weight in the filled states and at the Fermi level can be too high.", "The f shell of La is empty in the free atom, so its count is mixed in from other states, and its weight in the filled states and at the Fermi level depends much on the projection.", "The remaining notes are on the crystal's structure and ground state.", "r²SCAN puts the magnetic metals Cr, Fe and Co too low in energy beside many of their compounds, so one that has been made can seem unstable, most of all where that element is among its competing phases.", "r²SCAN can give a metal moments that are too large, or that the real one lacks, and can choose the wrong order."], "values": {"filled_shells": {"La 5d": {"electrons_per_atom": 2.4, "centre_eV": -1.93, "lower_mark_eV": -4.1, "upper_mark_eV": -0.3}, "La 4f": {"electrons_per_atom": 0.2, "centre_eV": -1.61, "lower_mark_eV": -3.5, "upper_mark_eV": -0.2}, "Co 3d": {"electrons_per_atom": 7.9, "centre_eV": -1.62, "lower_mark_eV": -3.2, "upper_mark_eV": -0.6}, "Cu 3d": {"electrons_per_atom": 9.7, "centre_eV": -3.15, "lower_mark_eV": -3.7, "upper_mark_eV": -2.4}}, "states_at_the_fermi_level_per_eV_per_atom": 0.83, "mean_states_per_eV_per_atom_in_ranges_from_the_fermi_level": {"−1.5 to 0 eV": 0.97, "−0.3 to 0 eV": 0.74, "0 to 0.3 eV": 0.79, "0 to 1.5 eV": 1.04}, "shares_at_the_fermi_level_percent": {"La 5d": 54, "Co 3d": 15, "Cu 3d": 5, "La 4f": 5, "the rest": 21}, "states_at_the_fermi_level_per_eV_per_atom_of_its_element": {"La 5d": 1.07, "La 4f": 0.099, "Co 3d": 0.74, "Cu 3d": 0.1}}, "structure": {"cell": {"a": 14.902, "b": 4.259, "c": 11.083, "beta": 130.05}, "sites": [["La", "2a", 0, 0, 0], ["La", "4i", 0.3078, 0, 0.419], ["La", "4i", 0.3822, 0, 0.177], ["Co", "4i", 0.3955, 0, 0.7377], ["Cu", "2c", 0, 0, 0.5], ["Cu", "4i", 0.0654, 0, 0.3309], ["Cu", "4i", 0.2877, 0, 0.8368]], "relaxed_in": "r²SCAN", "starting_structure": "a calculated one from the Alexandria database"}, "ground_state": {"method": "r²SCAN", "program": "our DFT code", "energy_above_hull_meV_per_atom": 118, "magnetic_order": "antiferromagnetic"}, "notes_on_the_results": {"notes": ["Within 1.5 eV of the Fermi level the density of states, per eV and atom and averaged over about 0.1 eV, is highest (1.44) at +1.20 eV. Within 1.5 eV of the Fermi level it is lowest (0.70) at −0.20 eV."]}, "run_times": {"this_property": ["Our DFT code, r²SCAN single point with density of states, 2 runs (12 atoms, 9×9×9 k-mesh, 17×17×17 k-mesh for the density of states, spin-polarised): 15 to 40 min each on 16 vCPUs."]}}